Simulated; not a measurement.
{"formula": "Hf3CBi2", "space_group": "Immm", "property": "electric field gradients and quadrupole couplings", "method": {"name": "r²SCAN+rVV10", "program": "dft", "known_error": "In our tests on 74 crystals, 83 quadrupole couplings of various elements lay typically 10% from the measured ones, and within 25% four times in five, though small ones can be far off."}, "notes": ["The gradients are for atoms at rest. Vzz is the tensor's principal value of largest size. A coupling is the size of eQVzz/h, for the isotope's tabulated quadrupole moment Q (Stone, IAEA, INDC(NDS)-0833, 2021, and for Bi arXiv:2503.19488). A site's number counts its element's sites in the structure's order. The gradients are calculated with harder PAW data than usual, which can change the gradients at elements other than Bi by about a tenth.", "Spin–orbit coupling is left out, which can move the gradients at and beside Hf and Bi. In our tests it moved some heavy elements' by next to nothing, and Bi's in Bi₂Se₃ by over half."], "caution": "Some of these results are doubtful; see the notes after them.", "structure": {"cell": {"a": 3.311, "b": 4.377, "c": 18.594}, "sites": [["Hf", "2a", 0, 0, 0], ["Hf", "4i", 0, 0, 0.4155], ["C", "2d", 0.5, 0, 0.5], ["Bi", "4i", 0, 0, 0.1706]], "relaxed_in": "r²SCAN+rVV10", "starting_structure": "a calculated one from the Alexandria database"}, "values": {"sites": {"Hf1": {"Vzz_1e21_V_per_m2": -40.3, "asymmetry": 0.76, "isotope": "177Hf", "quadrupole_coupling_size_MHz": 3282, "highest_NQR_line_MHz": 660}, "Hf2": {"Vzz_1e21_V_per_m2": -16.3, "asymmetry": 0.66, "isotope": "177Hf", "quadrupole_coupling_size_MHz": 1328, "highest_NQR_line_MHz": 271}, "C": {"Vzz_1e21_V_per_m2": -1.39, "asymmetry": 0.14}, "Bi": {"Vzz_1e21_V_per_m2": 43.4, "asymmetry": 0.29, "Vzz_axis": "along a (towards a neighbouring Bi)", "isotope": "209Bi", "quadrupole_coupling_size_MHz": 443, "highest_NQR_line_MHz": 73.4}}}, "ground_state": {"method": "r²SCAN+rVV10", "program": "dft", "energy_above_hull_meV_per_atom": 67, "magnetic_order": "none"}, "notes_on_the_results": {"notes": ["By Löwdin's projections, Bi's p orbital along the axis of Vzz holds 1.00 electrons, and the two across it 1.21 each on average. These counts move charge from anions to cations, so they compare only between sites with like neighbours, and to about 0.03 electron. In our tests such counts followed large changes of a gradient, but not always those of about 10%.", "At Hf1, Hf2 and C, a coarser mesh of k-points may change the gradient by up to a quarter, or by 0.04 × 10²¹ V/m² where it is small."]}, "run_times": {"this_property": ["r²SCAN+rVV10 single point with electric field gradients, 2 runs (6 atoms, 800 eV cutoff): 36 s (1,620 k-points) and 59 s (3,125 k-points) on 16 vCPUs (AMD EPYC).", "r²SCAN+rVV10 single point (6 atoms, 640 k-points): 17 s on 4 vCPUs (AMD EPYC).", "Together these used 26 vCPU-minutes."]}}